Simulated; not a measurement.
{"material": "amorphous Hf₀.₉La₀.₁O₁.₆₇N₀.₁₉ on GaN", "family": "amorphous insulators on GaN and silicon carbide", "design": {"channel": "GaN", "host": "Hf", "guest": "La", "share": 0.1, "nitrogen": 0.1}, "what": "one cell of amorphous Hf₀.₉La₀.₁O₁.₆₇N₀.₁₉", "formula": "Hf32La3N7O58", "method": "Quenched from the melt with the learned potential PET-MAD, which also gave the vibrations, and relaxed with its cell in r²SCAN (our DFT code). The gap with vibrations is from one snapshot, so its difference from the gap at rest is noisy. A gap is at Γ. It passes over one filled level for every 20 anions, and up to as many empty ones that are spread over fewer than ten atoms. The optical permittivity is from r²SCAN in VASP.", "check_against_measurements": {"summary": "Barriers for holes were compared with 18 photoemission values from three groups, mostly of simple oxides on GaN. A change of insulator within one group's values was 0.63 eV off, against 1.03 eV for predicting no change, but among the metal oxides alone it was hardly better than predicting no change. Barriers for electrons failed the same check (1.6 eV off, no better than no change), and oxynitrides, the interface's own dipole and the other properties are unchecked.", "properties": {"barrier for holes": {"bar": "missed, with an error in a change of 0.63 eV, where 0.5 was allowed and predicting no change gives 1.03", "least_change_taken_as_resolved": "0.65 eV"}}, "failed": {"barrier for electrons": "an error in a change of 1.63 eV, against a bar of 0.50 and 1.60 for predicting no change"}}, "known_limit": "Against 12 measured cases on GaN and SiC, ten of this method's conduction edges were within about 0.8 eV, as often high as low. MgO's was about 3 eV too low, and that of an oxide of Al and Ti 1.5 eV too high. So a change in the barrier for electrons between insulators was no better than predicting none.", "caveats": ["By our own rule, a cell is partly crystallised if its cations' strongest Bragg peak is over half a perfect crystal's. Glassy ones have 0.15 to 0.4 of it, and some lie between.", "The hybrid's gaps of these glasses can miss those of real films by about 2 eV either way. Silica's is 9.9 eV against a measured 8.9 (Afanas'ev and Stesmans, 2000), and MgO's barriers on GaN are 2.3 eV for holes and 0.1 for electrons, against a measured 1.2 and 2.8 (Supardan and colleagues, 2019)."], "quench_ps": 14.4, "partly_crystallised": false, "density_g_cm3": 8.657, "optical_permittivity_zz": 4.29, "gap_ev": {"r2scan": 3.851, "hse06": 4.774, "dielectric_dependent_pbe0": 5.382, "dielectric_dependent_pbe0_with_vibrations": 5.215}, "cations": {"Hf": {"anions_around": 6.219, "median_bond_angstrom": 2.114}, "La": {"anions_around": 7.333, "median_bond_angstrom": 2.554}}, "largest_force_left_ev_angstrom": 0.03, "structure_from_learned_potential": {"lattice_angstrom": [[11.11, 0.0, 0.0], [0.0, 11.11, 0.0], [0.0, 0.0, 11.11]], "sites_fractional": [["Hf", 0.6784, 0.7108, 0.1734], ["O", 0.8158, 0.0051, 0.494], ["N", 0.3988, 0.9469, 0.1936], ["O", 0.6976, 0.8243, 0.6141], ["Hf", 0.6338, 0.1392, 0.8139], ["Hf", 0.5445, 0.5105, 0.4864], ["Hf", 0.3667, 0.2359, 0.992], ["Hf", 0.4094, 0.8644, 0.3598], ["O", 0.664, 0.054, 0.969], ["O", 0.0037, 0.672, 0.9487], ["O", 0.0499, 0.8709, 0.4057], ["Hf", 0.6535, 0.7657, 0.4495], ["O", 0.9739, 0.6774, 0.6994], ["O", 0.4792, 0.6908, 0.4917], ["O", 0.2684, 0.0492, 0.6924], ["Hf", 0.4828, 0.6714, 0.901], ["Hf", 0.1714, 0.3733, 0.1742], ["N", 0.0878, 0.1095, 0.5424], ["Hf", 0.1512, 0.7129, 0.3176], ["La", 0.6565, 0.4278, 0.9824], ["O", 0.1666, 0.5849, 0.5242], ["O", 0.7977, 0.5691, 0.1657], ["O", 0.6731, 0.3732, 0.4508], ["O", 0.4592, 0.8464, 0.9637], ["La", 0.7689, 0.6447, 0.713], ["Hf", 0.8909, 0.9509, 0.3347], ["O", 0.5422, 0.6113, 0.0866], ["O", 0.4166, 0.436, 0.3724], ["Hf", 0.9293, 0.0719, 0.6526], ["Hf", 0.2504, 0.425, 0.4655], ["Hf", 0.0493, 0.5094, 0.6674], ["O", 0.5293, 0.9985, 0.7337], ["O", 0.4308, 0.7524, 0.745], ["O", 0.3794, 0.507, 0.5946], ["Hf", 0.0454, 0.8061, 0.07], ["Hf", 0.7566, 0.4406, 0.3023], ["O", 0.2662, 0.7844, 0.4643], ["Hf", 0.1807, 0.211, 0.6736], ["O", 0.0202, 0.6682, 0.1971], ["N", 0.1748, 0.848, 0.1952], ["Hf", 0.9538, 0.5356, 0.0608], ["O", 0.0721, 0.4218, 0.8272], ["O", 0.2958, 0.0017, 0.4224], ["O", 0.2178, 0.2142, 0.0972], ["O", 0.7718, 0.0346, 0.7379], ["Hf", 0.7437, 0.332, 0.618], ["Hf", 0.4343, 0.3704, 0.7221], ["O", 0.7883, 0.796, 0.326], ["O", 0.9993, 0.3411, 0.0908], ["N", 0.1062, 0.3588, 0.5698], ["O", 0.7075, 0.6046, 0.5051], ["O", 0.0195, 0.1825, 0.7719], ["Hf", 0.3163, 0.6827, 0.6123], ["O", 0.2834, 0.3215, 0.8377], ["O", 0.547, 0.9334, 0.462], ["Hf", 0.3716, 0.9384, 0.7972], ["Hf", 0.3186, 0.808, 0.0878], ["O", 0.7667, 0.2717, 0.8058], ["O", 0.7159, 0.8367, 0.0601], ["O", 0.5217, 0.2807, 0.8626], ["O", 0.1964, 0.6112, 0.7612], ["N", 0.9151, 0.3587, 0.3211], ["O", 0.3244, 0.6428, 0.0017], ["O", 0.4925, 0.1898, 0.1075], ["O", 0.3493, 0.4107, 0.1028], ["O", 0.5635, 0.7885, 0.2838], ["Hf", 0.6539, 0.0018, 0.5888], ["O", 0.2141, 0.5192, 0.2938], ["Hf", 0.2354, 0.5036, 0.9013], ["Hf", 0.0681, 0.7931, 0.8005], ["O", 0.5945, 0.443, 0.6615], ["Hf", 0.1693, 0.9419, 0.5475], ["N", 0.8479, 0.4576, 0.9374], ["Hf", 0.8748, 0.2203, 0.187], ["O", 0.9426, 0.9192, 0.1572], ["O", 0.1386, 0.5055, 0.0528], ["O", 0.8713, 0.4614, 0.6537], ["Hf", 0.5072, 0.0181, 0.0638], ["O", 0.6473, 0.6152, 0.8739], ["O", 0.7835, 0.0609, 0.2075], ["Hf", 0.9352, 0.3023, 0.8967], ["O", 0.018, 0.9172, 0.6746], ["O", 0.622, 0.1871, 0.629], ["O", 0.3425, 0.7038, 0.2508], ["O", 0.4163, 0.508, 0.8426], ["O", 0.9908, 0.1205, 0.3026], ["O", 0.5931, 0.5514, 0.3004], ["O", 0.8727, 0.2248, 0.556], ["Hf", 0.4173, 0.539, 0.218], ["O", 0.1911, 0.8419, 0.9468], ["O", 0.3342, 0.2863, 0.596], ["Hf", 0.8251, 0.981, 0.0284], ["O", 0.952, 0.8961, 0.922], ["O", 0.7236, 0.3266, 0.1711], ["N", 0.3827, 0.0649, 0.9338], ["La", 0.205, 0.0628, 0.2511], ["O", 0.8882, 0.1594, 0.0086], ["O", 0.225, 0.8293, 0.6926], ["Hf", 0.0145, 0.2567, 0.4406], ["O", 0.1819, 0.2888, 0.3424]]}, "structure_after_r2scan": {"lattice_angstrom": [[11.211, -0.175, -0.181], [-0.175, 11.394, 0.083], [-0.181, 0.083, 10.749]], "sites_fractional": [["Hf", 0.6832, 0.7129, 0.1782], ["O", 0.8163, 0.0126, 0.4995], ["N", 0.386, 0.9434, 0.1956], ["O", 0.7068, 0.8266, 0.6218], ["Hf", 0.6343, 0.1432, 0.8175], ["Hf", 0.5453, 0.514, 0.487], ["Hf", 0.3663, 0.2276, 0.9956], ["Hf", 0.4059, 0.8627, 0.3643], ["O", 0.6571, 0.0453, 0.9723], ["O", 0.9909, 0.6763, 0.9516], ["O", 0.0456, 0.9158, 0.4055], ["Hf", 0.6495, 0.7681, 0.4549], ["O", 0.9919, 0.6754, 0.6935], ["O", 0.4765, 0.6927, 0.4898], ["O", 0.2688, 0.0523, 0.6954], ["Hf", 0.4861, 0.6774, 0.9014], ["Hf", 0.1697, 0.3618, 0.1655], ["N", 0.0875, 0.1164, 0.547], ["Hf", 0.1663, 0.6779, 0.3207], ["La", 0.6572, 0.4379, 0.9648], ["O", 0.1672, 0.5801, 0.5038], ["O", 0.7932, 0.5677, 0.1589], ["O", 0.6689, 0.3819, 0.4475], ["O", 0.456, 0.8466, 0.9677], ["La", 0.787, 0.6426, 0.7204], ["Hf", 0.8837, 0.9601, 0.335], ["O", 0.5473, 0.6116, 0.0819], ["O", 0.4191, 0.4388, 0.365], ["Hf", 0.932, 0.0756, 0.6583], ["Hf", 0.255, 0.4193, 0.4627], ["Hf", 0.0549, 0.5072, 0.6632], ["O", 0.5311, 0.0013, 0.7357], ["O", 0.4303, 0.759, 0.7414], ["O", 0.3815, 0.51, 0.5931], ["Hf", 0.0345, 0.8033, 0.0846], ["Hf", 0.7501, 0.437, 0.2897], ["O", 0.2579, 0.7819, 0.4631], ["Hf", 0.1841, 0.2135, 0.6787], ["O", 0.0152, 0.6591, 0.2083], ["N", 0.1733, 0.8285, 0.2058], ["Hf", 0.9538, 0.5365, 0.061], ["O", 0.0756, 0.4226, 0.8285], ["O", 0.2962, 0.9964, 0.4263], ["O", 0.2159, 0.207, 0.0964], ["O", 0.7786, 0.0397, 0.7564], ["Hf", 0.7451, 0.3302, 0.6127], ["Hf", 0.4334, 0.3761, 0.725], ["O", 0.7883, 0.7986, 0.3322], ["O", 0.9966, 0.3373, 0.0851], ["N", 0.1126, 0.3598, 0.5714], ["O", 0.7006, 0.612, 0.519], ["O", 0.0251, 0.1873, 0.7798], ["Hf", 0.3157, 0.6826, 0.6134], ["O", 0.2847, 0.3216, 0.8377], ["O", 0.5491, 0.9292, 0.4663], ["Hf", 0.3745, 0.9409, 0.7956], ["Hf", 0.312, 0.8035, 0.0901], ["O", 0.7629, 0.2773, 0.8079], ["O", 0.7375, 0.8276, 0.0573], ["O", 0.52, 0.2762, 0.8638], ["O", 0.2138, 0.5934, 0.7524], ["N", 0.9043, 0.3585, 0.3178], ["O", 0.3302, 0.6394, 0.0079], ["O", 0.4889, 0.1826, 0.1181], ["O", 0.3429, 0.4083, 0.0873], ["O", 0.5636, 0.7955, 0.2762], ["Hf", 0.6593, 0.9972, 0.5971], ["O", 0.2203, 0.5091, 0.282], ["Hf", 0.2442, 0.4962, 0.9079], ["Hf", 0.0638, 0.8015, 0.8034], ["O", 0.5963, 0.4327, 0.6651], ["Hf", 0.1658, 0.95, 0.5512], ["N", 0.85, 0.4629, 0.9265], ["Hf", 0.8625, 0.2195, 0.1805], ["O", 0.9544, 0.938, 0.1557], ["O", 0.1354, 0.5059, 0.0517], ["O", 0.877, 0.46, 0.648], ["Hf", 0.5028, 0.0172, 0.0734], ["O", 0.6469, 0.6286, 0.8656], ["O", 0.7774, 0.0577, 0.2018], ["Hf", 0.9349, 0.3075, 0.893], ["O", 0.0164, 0.9234, 0.6764], ["O", 0.6348, 0.179, 0.6249], ["O", 0.3476, 0.6955, 0.2535], ["O", 0.4274, 0.509, 0.8499], ["O", 0.9801, 0.132, 0.3005], ["O", 0.5951, 0.5598, 0.3008], ["O", 0.8761, 0.2282, 0.5626], ["Hf", 0.4188, 0.541, 0.2046], ["O", 0.1806, 0.8352, 0.9561], ["O", 0.3362, 0.289, 0.5925], ["Hf", 0.8259, 0.9814, 0.015], ["O", 0.9507, 0.8953, 0.9182], ["O", 0.7143, 0.3249, 0.1565], ["N", 0.3804, 0.0614, 0.9364], ["La", 0.1842, 0.0443, 0.2532], ["O", 0.8822, 0.1602, 0.0017], ["O", 0.2222, 0.8285, 0.6975], ["Hf", 0.0114, 0.2596, 0.4405], ["O", 0.1764, 0.2906, 0.3407]]}, "run_times": ["r²SCAN and HSE06 on the channel's crystal in our DFT code (4 atoms): 11 s on 16 vCPUs (Intel Xeon).", "melt, quench and vibrations of the glass with PET-MAD, 6 runs (100 atoms): 1,601 to 2,308 s each on 4 vCPUs (AMD EPYC).", "r²SCAN relaxation of the glass in our DFT code, 6 runs (100 atoms): 247 to 992 s each on 16 vCPUs (Intel Xeon).", "levels of the glass in our DFT code, once with HSE06 and twice with dielectric-dependent PBE0, 6 runs (100 atoms): 444 to 2,434 s each on 16 vCPUs (AMD EPYC, Intel Xeon).", "melt and quench of the insulator on the channel with PET-MAD, 10 runs (282 atoms): 756 to 1,665 s each on 16 vCPUs (AMD EPYC, Intel Xeon).", "r²SCAN relaxation of the stack in our DFT code, 10 runs (372 atoms): 411 to 921 s each on 16 vCPUs (AMD EPYC, Intel Xeon)."]}